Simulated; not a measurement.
{"formula": "Rb2KPaF8", "space_group": "I-4m2", "property": "relaxed structure and formation energy", "method": {"name": "r²SCAN", "program": "dft", "known_error": "On compounds of Pa to Cm in our tests, with or without rVV10, it missed over 50 measured formation enthalpies by 0.07 to 0.08 eV per atom and 147 volumes by 2.2% on average. Its competing phases and elements may have used any of our builds. Put on one zero, their energies agreed within 0.13 meV per atom in nine of ten, but about one magnetic run in fifty ended in another state."}, "notes": ["A learned potential took the relaxation's first steps, and DFT finished it. No distortion of lower symmetry was looked for, except any that an order of spins or orbitals brings, so the crystal may be unstable against one.", "The values with spin–orbit coupling rest on a further run, with no atom moved. All the others leave it out. With Pa to Cm we haven't tested the coupling's effect on the formation energy against measurement, and it can differ much between functionals and between programs.", "The hull is built from a list of measured and predicted phases of these elements, in the same method. Most of those were relaxed by a learned potential and then loosely by DFT, which in a few left the potential's cell as it was.", "In our tests the cohesive energies of Th to Cm missed by up to 1 eV per atom.", "A label such as Rb1 counts that element's sites, in the structure's order.", "The formation energy is relative to bcc Rb, bcc K, tetragonal Pa and F₂ molecules.", "Our list of phases has no other structure of this formula, so none was compared.", "Few compounds of Pa have been made, so a missing competing phase is likelier than usual.", "Protactinium has no stable isotope, so this crystal is radioactive.", "Where empty 5f levels set the gap, that in r²SCAN can be far narrower than a hybrid functional's, and we haven't tested it against measurement.", "With spin–orbit coupling a gap in r²SCAN is usually too narrow, so it needn't be nearer the real one than the gap without."], "structure": {"cell": {"a": 6.147, "c": 11.865}, "sites": [["Rb", "2a", 0, 0, 0], ["Rb", "2c", 0, 0.5, 0.25], ["K", "2b", 0, 0, 0.5], ["Pa", "2d", 0, 0.5, 0.75], ["F", "16j", 0.2055, 0.2896, 0.642]], "relaxed_in": "r²SCAN", "before_relaxation": {"source": "a calculated one from the Alexandria database", "space_group": "I-4m2", "cell": {"a": 6.229, "c": 12.029}, "sites": [["Rb", "2a", 0, 0, 0], ["Rb", "2c", 0, 0.5, 0.25], ["K", "2b", 0, 0, 0.5], ["Pa", "2d", 0, 0.5, 0.75], ["F", "16j", 0.2046, 0.2911, 0.6426]]}}, "values": {"formation_energy_eV_per_atom": -3.648, "energy_above_hull_meV_per_atom": 3, "cohesive_energy_eV_per_atom": 4.96, "band_gap_eV": 5.09, "gap_is_direct": true, "least_direct_gap_eV": 5.09, "density_g_per_cm3": 4.39, "volume_Å3_per_atom": 18.68, "magnetic_order": "none", "formation_energy_with_spin_orbit_eV_per_atom": -3.657, "band_gap_with_spin_orbit_eV": 4.86, "least_direct_gap_with_spin_orbit_eV": 4.86, "dimensions_of_bonding": 3, "is_polar": false, "nearest_neighbours_Å": {"Pa–F": 2.22, "K–F": 2.76, "Rb–F": 2.79}, "neighbours": {"Rb1": "8 F at 2.79 Å [distorted RbF₈ cube]", "Rb2": "8 F at 2.84 Å [distorted RbF₈ cube]", "K": "8 F at 2.76 Å [distorted KF₈ cube]", "Pa": "8 F at 2.22 Å [PaF₈ cube]", "F": "1 Pa at 2.22 Å, 1 K at 2.76 Å and 2 Rb at 2.79 and 2.84 Å"}, "lowest_mixture_of_other_formulas": [{"formula": "Rb3PaF8", "space_group": "I4/mmm", "share_of_atoms": 0.667, "formation_energy_eV_per_atom": -3.644, "structure_is_by_analogy": true}, {"formula": "K3PaF8", "space_group": "I4/mmm", "share_of_atoms": 0.333, "formation_energy_eV_per_atom": -3.665, "structure_is_by_analogy": true}], "energy_above_that_mixture_meV_per_atom": 3}, "notes_on_the_results": {"notes": ["No moments survive from a start with parallel spins.", "The band gap is direct, at Γ."]}, "run_times": {"relaxation_and_ground_state": ["The learned potential PET-MAD, first guess at the structure, which DFT may not use (12 atoms): 15 s on 4 vCPUs (AMD EPYC).", "r²SCAN single point, 3 runs (12 atoms): from 5 s (32 k-points) to 10 s (75 k-points, spin-polarised) on 4 vCPUs (AMD EPYC), summing to 23 s.", "r²SCAN relaxation (12 atoms, 75 k-points, 6 steps): 10 s on 4 vCPUs (AMD EPYC).", "r²SCAN single point with band energies, 2 runs (12 atoms, 75 k-points): 10 s (bands at 35 k-points) and 11 s (bands at 49 k-points) on 4 vCPUs (AMD EPYC).", "r²SCAN+SOC single point with band energies (12 atoms, 32 k-points, bands at 8 k-points): 11 s on 4 vCPUs (AMD EPYC).", "r²SCAN+SOC single point with band energies (12 atoms, 32 k-points, with a search for the band edges over many further k-points): 11 s on 16 vCPUs (AMD EPYC).", "Together these used 8.3 vCPU-minutes."]}}